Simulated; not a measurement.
{"formula": "Sr2InAl3", "space_group": "Cm", "property": "surface energy and work function", "of": {"face": "(0 1 0)", "termination": "Sr2InAl3, with Sr2InAl3 at 2.43 Å beneath it as cut"}, "method": {"name": "r²SCAN on a slab", "program": "dft", "known_error": "In our r²SCAN tests, work functions were 0.2 eV too low on average and up to 0.7 (37 faces of 16 crystals), and five elements' mean surface energies within 21% of measurement; compounds' are untested."}, "notes": ["The surface stress is rough: in our test on one face of a metal, it went from 0.8 to 1.9 N/m with the mesh and the thickness.", "The cut breaks 18.5 Sr–Al (3.27 to 3.70 Å), 6.2 Sr–In (3.31 to 3.60 Å), 3.1 Al–Al (2.80 Å), 3.1 In–Al (2.87 Å) and 3.1 Sr–Sr (4.07 Å) bonds per nm², for the two new faces together.", "The slab is bare and stoichiometric. A learned potential (PET-OMat) chose its cut and starting positions, from which r²SCAN relaxed it. A reconstruction may have been missed, and no other thickness was tried."], "values": {"surface_energy_J_per_m2": 0.86, "work_function_eV": 3.41, "tensile_surface_stress_averaged_over_directions_N_per_m": 0.7, "outer_atoms_move_out_from_slab_middle_A": {"Sr": 0.15, "Al": {"least": -0.12, "greatest": -0.01}, "In": 0.06}}, "structure": {"cell": {"a": 11.321, "b": 4.865, "c": 7.996, "beta": 134.38}, "sites": [["Sr", "2a", 0, 0, 0], ["Sr", "2a", 0.0962, 0, 0.5968], ["In", "2a", 0.3888, 0, 0.5771], ["Al", "2a", 0.388, 0, 0.2001], ["Al", "2a", 0.7017, 0, 0.3827], ["Al", "2a", 0.7169, 0, 0.0422]], "relaxed_in": "r²SCAN", "starting_structure": "a calculated one from the Materials Project", "slab": {"atoms": 30, "thickness_A": 12.2, "surface_cell": {"a": 8.0, "b": 8.09, "gamma": 89.5}}}, "ground_state": {"method": "r²SCAN", "program": "dft", "energy_above_hull_meV_per_atom": 9, "magnetic_order": "none"}, "run_times": {"this_property": ["The learned potential PET-OMat, first guess at the structure, which DFT may not use (6 atoms): 9 s on 4 vCPUs (AMD EPYC).", "The learned potential PET-OMat, screening and relaxations of candidate slabs, 3 runs (at most 112 atoms): from 37 s (1 face) to 3.0 min (16 faces) on 16 vCPUs (AMD EPYC), summing to 4.5 min.", "r²SCAN relaxation in a fixed cell, 2 runs (18 atoms, 64 k-points, cell with vacuum, 4 steps): 4 s each on one H100 GPU.", "r²SCAN single point (18 atoms, 144 k-points, cell with vacuum): 3 s on one H100 GPU.", "r²SCAN single point, 2 runs (6 atoms, 12×12×12 k-mesh): 50 s each on 4 vCPUs (AMD EPYC).", "r²SCAN single point (18 atoms, 144 k-points, cell with vacuum): 25 s on 16 vCPUs (AMD EPYC).", "r²SCAN relaxation in a fixed cell (30 atoms, 25 k-points, cell with vacuum, 5 steps): 53 s on 16 vCPUs (Intel Xeon).", "r²SCAN single point, 2 runs: 33 s (6 atoms, 1,323 k-points) and 46 s (30 atoms, 49 k-points, cell with vacuum) on 16 vCPUs (Intel Xeon).", "Together these used 2.0 vCPU-hours and 11 s of an H100.", "These runs were for 3 cuts of its faces together."]}}